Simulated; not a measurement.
{"material": "amorphous Pr₀.₇Ga₀.₃O₁.₅ on GaN", "family": "amorphous insulators on GaN and silicon carbide", "design": {"channel": "GaN", "host": "Pr", "guest": "Ga", "share": 0.3, "nitrogen": 0}, "what": "band alignment of amorphous Pr₀.₇Ga₀.₃O₁.₅ on GaN(0001)", "method": "The line-up is the mean of 10 stacks in r²SCAN, and the insulator's edges are the median of 6 vibrating cells in dielectric-dependent PBE0. All were quenched with the learned potential PET-MAD. The channel's edges are HSE06's, with spin–orbit coupling. The code is our DFT code, but for the channel's lattice and spin–orbit shift and the permittivity, which are VASP's. The interfaces are abrupt, with no interlayer. A stack has a gap if r²SCAN gives it over 0.3 eV at its one k-point. The others are averaged in, and the barriers are unsound if they are the majority. The optical permittivity is from r²SCAN in VASP.", "check_against_measurements": {"summary": "Barriers for holes were compared with 18 photoemission values from three groups, mostly of simple oxides on GaN. A change of insulator within one group's values was 0.63 eV off, against 1.03 eV for predicting no change, but among the metal oxides alone it was hardly better than predicting no change. Barriers for electrons failed the same check (1.6 eV off, no better than no change), and oxynitrides, the interface's own dipole and the other properties are unchecked.", "properties": {"barrier for holes": {"bar": "missed, with an error in a change of 0.63 eV, where 0.5 was allowed and predicting no change gives 1.03", "least_change_taken_as_resolved": "0.65 eV"}}, "failed": {"barrier for electrons": "an error in a change of 1.63 eV, against a bar of 0.50 and 1.60 for predicting no change"}}, "known_limit": "Against 12 measured cases on GaN and SiC, ten of this method's conduction edges were within about 0.8 eV, as often high as low. MgO's was about 3 eV too low, and that of an oxide of Al and Ti 1.5 eV too high. So a change in the barrier for electrons between insulators was no better than predicting none. Where our DFT code holds a lanthanide's 4f shell in the core, it uses pslibrary's PAW files with an added f projector. That projector was set by agreement with VASP, so a repeat in VASP isn't wholly independent.", "caveats": ["The learned potential treated Pr as La. DFT has Pr with its 4f shell in the core, so the edges leave out any 4f levels.", "By our own rule, a cell is partly crystallised if its cations' strongest Bragg peak is over half a perfect crystal's. Glassy ones have 0.15 to 0.4 of it, and some lie between.", "The hybrid's gaps of these glasses can miss those of real films by about 2 eV either way. Silica's is 9.9 eV against a measured 8.9 (Afanas'ev and Stesmans, 2000), and MgO's barriers on GaN are 2.3 eV for holes and 0.1 for electrons, against a measured 1.2 and 2.8 (Supardan and colleagues, 2019)."], "percent_of_stacks_with_a_gap": 100.0, "channel_gap_ev": 3.154, "values": {"electron_barrier_ev": 1.37, "hole_barrier_ev": 0.628, "insulator_gap_ev": 5.153, "density_g_cm3": 5.974, "optical_permittivity": 3.87}, "standard_errors_of_sampling": {"electron_barrier_ev": 0.11, "hole_barrier_ev": 0.125, "insulator_gap_ev": 0.074, "density_g_cm3": 0.049, "optical_permittivity": 0.024}, "partly_crystallised_but_counted_with_the_rest": {"stacks": "0 of 10", "cells_of_the_glass": "0 of 6"}, "definitions": "The barrier for holes is the channel's valence edge less the insulator's, and that for electrons is the insulator's conduction edge less the channel's. By our own rule, the glass's valence edge passes over one filled level for every 20 anions, which in oxides usually puts it 0.2 to 0.7 eV under the highest, and with nitrogen can put it further. Its conduction edge passes over up to as many empty levels that are spread over fewer than ten atoms.", "run_times": ["r²SCAN and HSE06 on the channel's crystal in our DFT code (4 atoms): 11 s on 16 vCPUs (Intel Xeon).", "melt, quench and vibrations of the glass with PET-MAD, 6 runs (100 atoms): 1,234 to 2,004 s each on 4 vCPUs (AMD EPYC, Intel Xeon).", "r²SCAN relaxation of the glass in our DFT code, 6 runs (100 atoms): 270 to 1,003 s each on 16 vCPUs (AMD EPYC, Intel Xeon).", "levels of the glass in our DFT code, once with HSE06 and twice with dielectric-dependent PBE0, 6 runs (100 atoms): 258 to 734 s each on 16 vCPUs (AMD EPYC, Intel Xeon).", "melt and quench of the insulator on the channel with PET-MAD, 10 runs (277 atoms): 893 to 1,693 s each on 16 vCPUs (AMD EPYC, Intel Xeon).", "r²SCAN relaxation of the stack in our DFT code, 10 runs (367 atoms): 499 to 2,370 s each on 16 vCPUs (AMD EPYC, Intel Xeon)."]}